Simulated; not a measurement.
{"formula": "Rb3PuCl6", "space_group": "P2_1/c", "property": "band gap", "method": {"name": "HSE06, without phonons or spin–orbit coupling", "program": "dft", "known_error": "We have no test on such magnets, and in our tests on four magnetic dioxides of actinides HSE06 missed the measured gap by 0.3 eV on average."}, "notes": ["Spin–orbit coupling, which is left out, splits a partly filled f shell, and may change this gap markedly.", "Coordinates of k are in the reciprocal axes of the conventional cell.", "The remaining notes are on the crystal's structure and ground state.", "A partly filled 5f shell has several states in r²SCAN, and a calculation can end in one that is up to 0.1 eV per atom above the lowest, with another gap and another ranking of the magnetic orders.", "r²SCAN puts the filled 5f levels of plutonium too high and the empty ones too low, so the real gap may be much wider than r²SCAN's, as it was by 1.5 to 2 eV in our tests of three dioxides.", "r²SCAN+rVV10 can choose the wrong magnetic order, or give one to a crystal that really has none."], "caution": "The crystal's structure or ground state is in some doubt; see the notes after the results.", "structure": {"cell": {"a": 7.587, "b": 8.286, "c": 12.854, "beta": 122.91}, "sites": [["Rb", "2a", 0, 0, 0], ["Rb", "4e", 0.2101, 0.0802, 0.7429], ["Pu", "2d", 0.5, 0, 0.5], ["Cl", "4e", 0.1568, 0.1713, 0.4487], ["Cl", "4e", 0.2608, 0.7236, 0.4231], ["Cl", "4e", 0.405, 0.0623, 0.2683]], "relaxed_in": "r²SCAN+rVV10", "starting_structure": "a calculated one from the Alexandria database"}, "values": {"band_gap_eV": 3.78, "gap_type": "direct", "valence_top_at": "zone-boundary point k = (0.5, 0, 0)", "conduction_bottom_at": "zone-boundary point k = (0.5, 0, 0)", "least_direct_gap_eV": 3.78, "band_gap_with_spin_orbit_eV": null}, "ground_state": {"method": "r²SCAN+rVV10", "program": "dft", "energy_above_hull_meV_per_atom": 35, "band_gap_eV": 1.17, "band_gap_with_spin_orbit_eV": 0.94, "magnetic_order": "ferromagnetic", "kind_of_order_is_decided_in_this_method": false}, "notes_on_the_results": {"notes": ["Both edges belong to the majority spin.", "HSE06 with spin–orbit coupling isn't set up here for magnets. The change that the coupling makes in r²SCAN+rVV10 would leave a gap of 3.55 eV, but what it does to this partly filled shell there needn't hold in HSE06.", "The remaining notes are on the crystal's structure and ground state.", "The ground state's moments on plutonium are the spins alone, without the orbital moments that spin–orbit coupling brings. The real moments on plutonium, and their order, may be quite different, or they may vanish.", "The magnetic order is undecided, since the lowest states are too close to rank with confidence."]}, "run_times": {"this_property": ["HSE06 single point with band energies, 2 runs (20 atoms, 12 k-points, bands at 7 k-points, spin-polarised): 15 to 16 min each on 32 vCPUs (Intel Xeon).", "PBEsol+U single point, 2 runs (20 atoms, 4 k-points, spin-polarised): 24 to 88 s each on 4 vCPUs (Intel Xeon).", "PBEsol+U search for the lowest filling of the orbitals (20 atoms, 4 k-points, spin-polarised, light settings): 3.9 min on 4 vCPUs (Intel Xeon).", "Together these used 17 vCPU-hours."]}}